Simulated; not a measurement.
{"formula": "NaCd4P3", "space_group": "R-3m", "property": "large polarons", "method": {"name": "r²SCAN, by Fröhlich's model and Feynman's solution of it, from the band masses, the Born charges and the vibrations at Γ", "program": "dft", "known_error": "In our tests on six simple semiconductors and halides, the electrons' coupling lay within 20% of the value that follows from measurements in five (listed by Devreese, arXiv:cond-mat/0004497) and was half of it in CuCl (whose measured phonon we took from memory), and holes, edges of d or f bands and compounds of Pb, Bi or Po weren't tested."}, "notes": ["Masses are in electron masses, at the polar phonons' energy from each band edge, and α is the Fröhlich coupling. The model leaves out short-range forces, which can trap a carrier whatever its α."], "caution": "Some of these results are doubtful; see the notes after them.", "values": {"electron_frohlich_coupling": 0.452, "electron_polaron_binding_meV": 9.3, "electron_polaron_mass_m_e": 0.071, "hole_frohlich_coupling": 1.08, "hole_polaron_binding_meV": 22, "hole_polaron_mass_m_e": 0.6, "mean_longitudinal_polar_phonon_meV": 21}, "structure": {"cell": {"a": 4.346, "c": 33.447}, "sites": [["Na", "3a", 0, 0, 0], ["Cd", "6c", 0, 0, 0.2005], ["Cd", "6c", 0, 0, 0.4018], ["P", "3b", 0, 0, 0.5], ["P", "6c", 0, 0, 0.278]], "relaxed_in": "r²SCAN", "starting_structure": "a calculated one from the Open Quantum Materials Database"}, "ground_state": {"method": "r²SCAN", "program": "dft", "energy_above_hull_meV_per_atom": 0, "magnetic_order": "none"}, "notes_on_the_results": {"notes": ["ε∞ is 11.53 and ε₀ is 37.7, and 1/ε∞ − 1/ε₀, as a mean over directions, is 0.0606. The longitudinal polar modes that screen most lie between 6 and 37 meV. One mean stands for them only roughly.", "Electrons, at Γ: the conductivity mass is 0.066, and α uses ⟨√m⟩² = 0.070. Summed over the polar modes, α is 0.45, and with a mean phonon of 20 meV the length √(ħ/2mω) is 51.6 Å. The polaron is bound by 9.3 meV, and its mass is 0.071. By direction and band, the masses run from about 0.051 to 0.15 or more, so one mass stands for them only roughly.", "Holes, at Γ: the conductivity mass is 0.47, and α uses ⟨√m⟩² = 0.39, over 2 bands. Summed over the polar modes, α is 1.08, and with a mean phonon of 20 meV the length √(ħ/2mω) is 21.8 Å. The polaron is bound by 22.3 meV, and its mass is 0.60. With the band's anisotropy, the coupling is taken to add to the polaron's mass as α = 1.28 would in a round band. By direction and band, the masses run from about 0.049 to 1.3 or more, so one mass stands for them only roughly.", "With so narrow a calculated gap, ε∞ and a light band's mass can be far off, and the polarons' values with them.", "The remaining notes are on the crystal's structure and ground state.", "In r²SCAN, a gap as narrow as this crystal's is often half the real one, or less."]}, "run_times": {"this_property": ["r²SCAN DFPT Γ-point phonons, permittivity and Born charges with their ground state (8 atoms, 338 k-points, further k-points of its own for the field's response): 1.9 min on 16 vCPUs (AMD EPYC).", "r²SCAN DFPT Γ-point phonons with their ground state (8 atoms, 968 k-points): 79 s on 16 vCPUs (AMD EPYC).", "r²SCAN single point with band energies (8 atoms, 144 k-points, bands at 56 k-points): 14 s on 4 vCPUs (AMD EPYC).", "Together these used 53 vCPU-minutes."]}}